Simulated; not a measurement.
{"material": "amorphous SiO₂/largely crystalline HfO₂ with an oxide layer of 75% Ho and 25% Ce", "family": "dipole layers between amorphous silica and largely crystalline hafnia", "design": {"dopant": "Ho", "codopant": "Ce", "share": 25}, "added_cations_1e14_per_cm2": {"Ce": 1.81, "Ho": 5.44}, "method": "Learned potentials made this structure. NEP89 quenched the two films, and PET-MAD relaxed them, and then, with every mass set to 25 u, melted the middle of the stack at 5000 K, held it at 3200 K for 4.5 ps, cooled it to 1400 K in 9 ps and then to 100 K, and relaxed it. r²SCAN in our DFT code at 500 eV (PAW, Γ point, dipole correction) then relaxed it for up to 12 steps, towards 0.12 eV/Å. Atoms tagged 0 stayed where the potentials put them, and those tagged 2 moved as one body. The undoped stacks' and crystalline oxides' values were calculated beforehand in our DFT code, with the same PAW files. A threshold shift is the vacuum step of a blank, which is the same stack with a layer of HfO₂, less this stack's. The learned potential is poor for open 4f shells, so it melted Y in place of Ho, and only the DFT relaxation tells the two apart. There Ho is trivalent, with its 4f electrons held in the core, so their levels are left out of the gap.", "check_against_measurements": "This method missed its check: for six elements, differences between mean shifts were 0.32 V off, where 0.25 was allowed and predicting no change gives 0.44. That supports a large change's direction, and not its size. The other quantities are unchecked. No measured shift was compared for Ce. No measured shift was compared for Ho.", "limits": "There is no silicon channel, gate metal or fixed charge, and the layer was put at the interface by hand. The potentials have no explicit long-range electrostatics. PET-MAD's energies favour large dipoles more than r²SCAN's do, so it probably exaggerates differences between layers. The slab's free faces can set its gap. The melt's height is fixed by an assumed volume for each oxide, which the added thickness mostly repeats.", "note": "This is one small glass. Its step scatters from glass to glass by 0.6 to 1.2 V, depending on the layer, so only the mean of many is a prediction. A state's shares are as our DFT code divides it among the atoms, and another division would give other shares.", "caution": "Some of these results are doubtful; see the notes after them.", "zero_of_the_shifts": "The blank only adds HfO₂ to HfO₂, which should shift nothing, yet its vacuum step lies 0.26 ± 0.05 V from that of the stack with no layer, for an unknown cause. So the zero of these shifts is unsure by about that much, and those from the blank were mostly more negative than the measured ones.", "threshold_shift_of_all_cells_V": {"mean": -0.411, "standard_error": 0.067, "cells": 126, "mean_from_the_stack_with_no_layer": -0.133}, "r2SCAN": {"vacuum_step_hafnia_less_silica_eV": -1.613, "slab_gap_eV": 1.735, "highest_filled_state_shares": {"O": 0.94, "Si": 0.01, "Hf": 0.01, "Ho": 0.04, "Ce": 0.0}, "lowest_empty_state_shares": {"O": 0.04, "Si": 0.0, "Hf": 0.0, "Ho": 0.0, "Ce": 0.96}, "threshold_shift_V": -0.386, "largest_force_left_eV_per_angstrom": 0.057, "dopants": {"Ce": {"effective_coordination_number": 5.56, "oxygen_bond_angstrom": 2.258, "share_of_its_oxygens_on_Si": 0.25, "share_of_its_oxygens_on_Hf": 0.75}, "Ho": {"effective_coordination_number": 5.19, "oxygen_bond_angstrom": 2.251, "share_of_its_oxygens_on_Si": 0.38, "share_of_its_oxygens_on_Hf": 0.62}}, "Si_O_Si_bridges": 42, "oxygens_on_one_Si": 12, "O_O_bonds": 0}, "HSE06_on_that_structure": {"vacuum_step_hafnia_less_silica_eV": -1.751, "slab_gap_eV": 3.252}, "structure_from_the_learned_potentials": {"cell_angstrom": [10.5, 10.5, 29.0], "elements": "O O O O Si O O Si O O O Si O O Si O O Si O O O O O O O O O O Si O Si O Si O O Si O Si O O O O Si O Si O O Si O O Si Si Si O O Si O O O O O Si Si O Si Si O Si Si Si O O O O O O O O O O O Hf Hf O Hf Hf O O O O O O O O O O O O O Hf O Hf O Hf O O O Hf O O O O Hf O O O O O Hf O Hf O Hf Hf Hf Hf Hf Hf Hf Hf O O O Hf Hf O O Hf O O O Hf O Hf O O Ho O O Ho O O Ce Ho O O O O Ho Ho O O O Ho Ce", "tags": "101111010100111100110011010010011000100010010101010101110000000101001001112111112221212111222121222222121211122211112212112111112122122222221112111111111111111111111", "positions_angstrom": [[1.249, 1.816, 9.863], [8.316, 8.392, 5.31], [7.702, 5.228, 14.045], [2.121, 1.487, 12.511], [1.6, 2.427, 11.33], [7.441, 6.688, 11.873], [6.318, 6.711, 5.132], [4.093, 3.578, 10.199], [1.421, 1.264, 5.386], [5.972, 0.977, 10.493], [6.534, 1.057, 5.811], [5.37, 5.598, 5.824], [3.879, 10.004, 10.01], [4.225, 4.982, 9.401], [8.677, 9.762, 11.058], [0.03, 2.803, 11.841], [9.181, 1.003, 5.452], [1.27, 0.757, 8.683], [9.355, 0.723, 10.586], [7.849, 2.635, 11.529], [0.269, 9.429, 5.586], [5.67, 9.144, 5.618], [9.903, 6.107, 12.61], [3.274, 7.524, 8.906], [2.613, 5.385, 7.427], [9.558, 8.433, 11.499], [7.86, 4.992, 7.988], [8.038, 2.604, 7.168], [6.713, 6.338, 13.319], [3.978, 0.631, 5.587], [2.709, 4.539, 6.042], [9.248, 6.127, 9.997], [2.724, 8.814, 9.822], [3.137, 3.019, 6.34], [5.168, 0.045, 7.884], [8.206, 8.943, 8.211], [1.443, 9.705, 9.23], [0.126, 0.5, 5.969], [1.202, 4.577, 5.45], [2.591, 0.856, 7.756], [2.665, 3.621, 11.027], [9.595, 8.329, 7.632], [6.825, 8.054, 5.893], [5.278, 5.548, 13.449], [2.78, 1.459, 6.255], [4.141, 2.213, 9.284], [8.992, 4.563, 5.648], [9.038, 6.84, 11.475], [10.44, 6.802, 5.658], [5.338, 3.427, 11.229], [10.389, 5.257, 6.131], [1.579, 1.269, 16.755], [3.793, 6.082, 8.267], [0.11, 0.089, 13.694], [9.383, 3.469, 9.59], [6.289, 2.153, 11.623], [3.939, 5.173, 5.155], [8.042, 10.459, 7.645], [7.034, 8.044, 7.522], [0.086, 0.824, 7.582], [4.993, 6.322, 7.224], [9.786, 8.22, 6.017], [7.77, 4.099, 6.638], [7.948, 9.088, 9.767], [9.235, 4.966, 8.857], [4.789, 0.682, 9.362], [6.305, 4.276, 5.98], [5.329, 0.082, 6.261], [9.265, 2.381, 10.802], [7.97, 1.132, 6.533], [10.423, 5.112, 7.765], [1.241, 4.83, 14.374], [1.652, 7.352, 19.313], [7.994, 10.083, 15.435], [5.732, 7.012, 23.814], [10.293, 3.534, 20.252], [4.65, 3.528, 20.268], [4.528, 7.019, 20.126], [7.012, 6.909, 19.575], [4.533, 1.698, 18.292], [8.495, 1.76, 22.052], [1.775, 8.757, 23.44], [4.361, 0.008, 22.341], [4.623, 10.463, 20.286], [9.608, 3.51, 22.341], [3.343, 6.752, 18.414], [5.773, 5.255, 21.858], [9.57, 7.039, 15.59], [9.704, 5.101, 18.112], [9.888, 8.699, 17.826], [8.174, 7.006, 23.866], [2.922, 0.008, 23.865], [3.246, 5.258, 22.053], [4.738, 5.271, 18.17], [0.481, 7.01, 23.812], [4.13, 8.821, 18.26], [5.732, 3.508, 23.816], [0.524, 8.756, 21.855], [2.922, 3.508, 23.868], [1.774, 5.258, 23.44], [8.173, 0.007, 23.864], [7.027, 8.757, 23.442], [2.149, 2.393, 15.782], [1.775, 1.756, 23.44], [1.778, 1.894, 18.283], [0.523, 5.258, 21.854], [9.626, 10.472, 20.256], [0.195, 8.761, 19.649], [7.012, 2.248, 16.521], [3.245, 1.759, 22.052], [8.497, 8.757, 22.051], [8.494, 5.259, 22.05], [5.919, 1.915, 19.772], [4.073, 9.402, 13.863], [2.145, 4.999, 18.513], [2.574, 10.453, 16.86], [8.173, 3.509, 23.868], [5.773, 1.75, 21.858], [3.298, 0.128, 18.816], [0.522, 1.749, 21.856], [9.824, 5.437, 14.48], [7.074, 3.501, 19.236], [7.025, 1.756, 23.442], [6.947, 0.195, 16.981], [5.911, 8.683, 19.513], [0.471, 5.373, 19.621], [0.151, 1.614, 19.663], [3.556, 8.996, 15.763], [4.36, 3.509, 22.344], [5.944, 5.166, 19.721], [2.922, 7.008, 23.866], [5.773, 8.756, 21.858], [3.443, 7.037, 16.314], [9.611, 0.009, 22.339], [7.025, 5.258, 23.442], [3.245, 8.758, 22.051], [0.482, 3.51, 23.81], [4.36, 7.01, 22.342], [5.732, 0.009, 23.814], [0.481, 0.008, 23.812], [1.574, 10.329, 19.68], [8.493, 3.501, 17.321], [9.756, 6.99, 20.182], [9.611, 7.009, 22.339], [6.051, 1.852, 13.213], [9.389, 3.576, 15.428], [0.432, 2.156, 14.273], [7.372, 5.205, 16.939], [9.331, 1.968, 18.281], [3.491, 3.509, 17.523], [0.156, 0.828, 16.237], [7.639, 10.065, 12.241], [8.366, 6.966, 17.602], [10.136, 9.304, 15.442], [4.341, 4.066, 15.598], [5.317, 10.242, 15.994], [2.316, 8.35, 11.288], [6.562, 7.769, 14.082], [6.271, 3.628, 14.759], [3.295, 5.568, 14.548], [1.773, 8.75, 14.893], [6.853, 8.638, 17.704], [6.809, 0.213, 19.083], [1.996, 9.734, 12.887], [6.287, 9.882, 13.843]]}, "structure_after_r2SCAN": {"cell_angstrom": [10.5, 10.5, 29.0], "elements": "O O O O Si O O Si O O O Si O O Si O O Si O O O O O O O O O O Si O Si O Si O O Si O Si O O O O Si O Si O O Si O O Si Si Si O O Si O O O O O Si Si O Si Si O Si Si Si O O O O O O O O O O O Hf Hf O Hf Hf O O O O O O O O O O O O O Hf O Hf O Hf O O O Hf O O O O Hf O O O O O Hf O Hf O Hf Hf Hf Hf Hf Hf Hf Hf O O O Hf Hf O O Hf O O O Hf O Hf O O Ho O O Ho O O Ce Ho O O O O Ho Ho O O O Ho Ce", "tags": "101111010100111100110011010010011000100010010101010101110000000101001001112111112221212111222121222222121211122211112212112111112122122222221112111111111111111111111", "positions_angstrom": [[1.309, 1.875, 9.807], [8.316, 8.392, 5.31], [7.806, 5.108, 13.813], [2.21, 1.478, 12.412], [1.668, 2.453, 11.276], [7.524, 6.757, 11.795], [6.318, 6.711, 5.132], [4.158, 3.583, 10.175], [1.421, 1.264, 5.386], [5.985, 0.926, 10.47], [6.534, 1.057, 5.811], [5.37, 5.598, 5.824], [3.853, 10.014, 10.006], [4.263, 4.994, 9.393], [8.831, 9.778, 10.989], [0.089, 2.785, 11.801], [9.181, 1.003, 5.452], [1.27, 0.757, 8.683], [9.488, 0.726, 10.462], [7.911, 2.565, 11.463], [0.269, 9.429, 5.586], [5.67, 9.144, 5.618], [10.016, 6.049, 12.414], [3.284, 7.543, 8.845], [2.613, 5.385, 7.427], [9.678, 8.433, 11.422], [7.86, 4.992, 7.988], [8.038, 2.604, 7.168], [6.802, 6.272, 13.204], [3.978, 0.631, 5.587], [2.709, 4.539, 6.042], [9.256, 6.193, 9.896], [2.724, 8.796, 9.777], [3.137, 3.019, 6.34], [5.168, 0.045, 7.884], [8.206, 8.943, 8.211], [1.434, 9.716, 9.249], [0.126, 0.5, 5.969], [1.202, 4.577, 5.45], [2.591, 0.856, 7.756], [2.739, 3.649, 11.019], [9.595, 8.329, 7.632], [6.825, 8.054, 5.893], [5.366, 5.503, 13.263], [2.78, 1.459, 6.255], [4.171, 2.216, 9.264], [8.992, 4.563, 5.648], [9.115, 6.867, 11.374], [10.44, 6.802, 5.658], [5.426, 3.404, 11.17], [10.389, 5.257, 6.131], [1.772, 1.047, 16.447], [3.793, 6.082, 8.267], [0.239, -0.062, 13.437], [9.424, 3.491, 9.582], [6.346, 2.108, 11.568], [3.939, 5.173, 5.155], [8.042, 10.459, 7.645], [7.034, 8.044, 7.522], [0.086, 0.824, 7.582], [4.993, 6.322, 7.224], [9.786, 8.22, 6.017], [7.77, 4.099, 6.638], [7.995, 9.095, 9.77], [9.235, 4.966, 8.857], [4.785, 0.676, 9.349], [6.305, 4.276, 5.98], [5.329, 0.082, 6.261], [9.335, 2.365, 10.747], [7.97, 1.132, 6.533], [10.423, 5.112, 7.765], [1.321, 4.546, 14.088], [1.787, 7.068, 18.914], [8.187, 9.906, 15.185], [5.898, 6.738, 23.43], [10.43, 3.262, 19.859], [4.806, 3.269, 19.88], [4.679, 6.754, 19.748], [7.173, 6.653, 19.203], [4.716, 1.435, 17.949], [8.661, 1.486, 21.668], [1.941, 8.483, 23.056], [4.527, -0.266, 21.957], [4.786, 10.168, 19.913], [9.775, 3.236, 21.957], [3.488, 6.471, 18.034], [5.939, 4.981, 21.474], [9.73, 6.835, 15.298], [9.854, 4.869, 17.734], [10.005, 8.465, 17.472], [8.34, 6.732, 23.482], [3.088, -0.266, 23.481], [3.412, 4.984, 21.669], [4.887, 5.008, 17.81], [0.648, 6.736, 23.428], [4.26, 8.55, 17.868], [5.898, 3.234, 23.432], [0.691, 8.482, 21.471], [3.089, 3.234, 23.484], [1.94, 4.984, 23.056], [8.34, -0.267, 23.481], [7.193, 8.483, 23.058], [2.278, 2.226, 15.51], [1.941, 1.482, 23.057], [1.965, 1.647, 17.983], [0.689, 4.984, 21.47], [9.789, 10.195, 19.884], [0.353, 8.488, 19.273], [7.13, 2.043, 16.27], [3.412, 1.485, 21.668], [8.663, 8.483, 21.667], [8.66, 4.985, 21.666], [6.097, 1.672, 19.414], [4.234, 9.269, 13.612], [2.302, 4.718, 18.16], [2.813, 10.281, 16.494], [8.34, 3.235, 23.484], [5.939, 1.476, 21.474], [3.468, -0.132, 18.46], [0.688, 1.475, 21.472], [9.937, 5.224, 14.199], [7.262, 3.263, 18.927], [7.192, 1.482, 23.058], [7.156, 0.001, 16.732], [6.05, 8.418, 19.164], [0.623, 5.113, 19.246], [0.296, 1.335, 19.29], [3.739, 8.747, 15.471], [4.526, 3.235, 21.961], [6.107, 4.92, 19.344], [3.089, 6.734, 23.482], [5.94, 8.482, 21.474], [3.552, 6.756, 15.953], [9.777, -0.265, 21.955], [7.192, 4.984, 23.059], [3.412, 8.484, 21.667], [0.648, 3.236, 23.426], [4.527, 6.736, 21.958], [5.899, -0.265, 23.43], [0.648, -0.266, 23.428], [1.73, 10.04, 19.285], [8.648, 3.264, 17.055], [9.91, 6.722, 19.804], [9.777, 6.735, 21.955], [6.117, 1.784, 13.144], [9.463, 3.341, 15.133], [0.53, 2.004, 14.092], [7.456, 4.912, 16.618], [9.438, 1.656, 17.936], [3.653, 3.243, 17.23], [0.346, 0.578, 15.975], [7.843, 10.158, 12.177], [8.488, 6.744, 17.23], [10.292, 9.102, 15.12], [4.45, 3.85, 15.321], [5.51, 10.036, 15.755], [2.345, 8.26, 11.219], [6.677, 7.643, 14.076], [6.441, 3.535, 14.655], [3.391, 5.288, 14.247], [1.933, 8.61, 14.645], [6.996, 8.409, 17.38], [7.002, -0.043, 18.81], [2.179, 9.715, 12.728], [6.424, 9.769, 13.663]]}, "notes_on_the_results": {"known_limit": "Where our DFT code holds a lanthanide's 4f shell in the core, it uses pslibrary's PAW files with an added f projector. That projector was set by agreement with VASP, so a repeat in VASP isn't wholly independent. "}, "run_times": ["melt and quench of 2 cells with the learned potential PET-MAD, 64 runs (165 atoms): 2,097 to 5,542 s each on 4 vCPUs (AMD EPYC, Intel Xeon).", "r²SCAN relaxation in our DFT code, 128 runs (165 atoms): 341 to 6,477 s each on 16 vCPUs (AMD EPYC, Intel Xeon).", "HSE06 single point in our DFT code, 4 runs (165 atoms): 601 to 777 s each on 16 vCPUs (AMD EPYC)."]}